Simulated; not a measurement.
{"formula": "CaSe", "space_group": "Fm-3m", "property": "the elastic constants, and the bulk, shear and Young's moduli", "method": {"name": "small strains, starting from the crystal as relaxed in rev-vdW-DF2", "program": "VASP 6.6.1", "run_in": "rev-vdW-DF2", "as_run": ["VASP strained the relaxed crystal, in rev-vdW-DF2."], "in_general": "The cell is strained slightly along each independent direction, its atoms are relaxed, and the elastic constants are read from the stresses, in the ground state's own method and magnetic order. The moduli are Hill's means for a dense polycrystal at 0 K. They say how a perfect crystal gives at first, and nothing of when it yields or breaks. Our DFT code, VASP or ABINIT gives the forces and stresses, and our own scripts fit the constants to them. Outside our DFT code they also relax the atoms, and they correct VASP's stress for its cutoff."}, "notes": ["VASP strained the relaxed crystal, in rev-vdW-DF2."], "values": {"bulk_modulus_in_GPa": 51, "shear_modulus_in_GPa": 35, "Young's_modulus_in_GPa": 86}, "structure": {"cell": {"a": 5.903}, "sites": [["Ca", "4a", 0, 0, 0], ["Se", "4b", 0.5, 0.5, 0.5]], "relaxed_in": "rev-vdW-DF2", "starting_structure": "a measured one from the Crystallography Open Database"}, "notes_on_the_results": {"notes": ["Elastic constants in GPa (atoms relaxed under strains of about 1%): C₁₁ = 118, C₁₂ = 17.7, C₄₄ = 27.7.", "A polycrystal, by Hill's mean: bulk modulus 51.3 GPa, shear modulus 35.2 GPa, Young's modulus 86.0 GPa, Poisson's ratio 0.22."]}, "run_times": {"this_calculation": ["The learned potential PET-OMat, finite-difference Hessian to precondition DFT's relaxation, 2 runs (2 atoms): 1 s each on 4 vCPUs (AMD EPYC).", "VASP, rev-vdW-DF2 relaxation in a fixed cell for the elastic constants, 2 runs (2 atoms, 7×7×7 k-mesh, 1 step): 22 to 35 s each on 16 vCPUs (AMD EPYC).", "Together these used 15 vCPU-minutes."]}}